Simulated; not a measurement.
{"formula": "AlN", "space_group": "P6_3mc", "property": "point defect", "of": {"defect": "Zn on Al's site"}, "method": {"name": "r²SCAN supercell at one k-point, searched from several starting structures in PBEsol, corrected for its size, and set against HSE06's band edges, with the energies of the states that are stable or nearly so from a larger supercell of 156 atoms", "program": "VASP 6.6.1, with our DFT code for the band edges and the permittivity, and pydefect 0.10.1 for the correction", "known_error": "Twenty-four acceptors' levels were 0.26 eV from measured ones on average, and mostly too deep, and localised holes were up to 0.8 eV too deep; formation energies were 0.5 eV off for Schottky and Frenkel pairs, nearly all in halides, and a like calculation of neutral oxygen vacancies was 0.8 eV off; those tests had no larger supercell, with which 21 acceptors' error fell from 0.22 to 0.16 eV."}, "notes": ["Charges from +1 to −1 were calculated, in a supercell of 64 atoms whose images lie 9.6 Å apart. There, at one mean-value k-point, away from Γ, VASP relaxed eleven defect structures with PBEsol, and then, with r²SCAN, the best at each charge that the defect held. A relaxation stops, often at its first step in the second functional, once it is predicted to gain under 4 meV more in the first or 8 meV in the second, and that gain is counted. One that runs out of steps may have up to 50 meV left. The size correction (after Kumagai and Oba) uses a static permittivity of 7.7 to 9.1 by axis.", "No charge more negative than −1 was calculated, so any level at which this Zn takes electrons into its own s shell is missing. Only the nearest neighbours are listed, so longer bonds may be left out. HSE06 often makes so wide a gap too narrow, by a few tenths of an eV or, in the widest, by over 2 eV, so levels may lie further from one edge or both than is given, and one just inside the true gap may be missed. The edges' error also passes into the formation energies of charged states, and of those with a shallow or localised carrier.", "The remaining notes are on the crystal's structure and ground state.", "The gap in r²SCAN is typically 20 to 30% too narrow, by our tests."], "caution": "Some of these results are doubtful; see the notes after them.", "structure": {"cell": {"a": 3.107, "c": 4.979}, "sites": [["Al", "2b", "1/3", "2/3", 0], ["N", "2b", "1/3", "2/3", 0.3816]], "relaxed_in": "r²SCAN", "starting_structure": "a measured one from the Crystallography Open Database"}, "values": {"host_band_gap_eV": 5.6, "stable_charges": [0, -1], "further_charges_may_be_stable": true, "transition_levels": [{"charges": "0/-1", "above_valence_band_eV": 1.3, "below_conduction_band_eV": 4.3, "kind": "hole localised at the defect"}], "formation_energy_with_fermi_level_at_valence_band_top_eV": {"0": 2.64, "-1": 3.93}, "formation_energy_with_fermi_level_in_mid_gap_eV": 1.13, "growth_for_these_energies": {"favours_the_defect": "most", "chemical_potentials_from_elements_at_0_K_eV": {"Zn": 0.0, "Al": -2.23}, "in_equilibrium_with": ["N₂ gas at 1000 K and 1 bar", "elemental Zn"]}, "unpaired_electrons": {"0": 1, "-1": 0}, "capture_of_a_carrier": {"charge_before": 0, "captures": "electron", "zero_phonon_line_eV": 4.3, "relaxation_energy_eV": 0.53, "mean_phonon_energy_meV": 79, "huang_rhys_factor": 6.7, "classical_barrier_to_nonradiative_capture_eV": 6.72, "emission_peak_if_radiative_eV": 3.77, "emission_width_at_300_K_eV": 0.51}}, "measured": ["Measured on AlN (wurtzite, P63mc): defect level above the valence band 740 meV (film, for Zn, acceptor, photoluminescence).", "Measured on AlN (wurtzite, P63mc): defect level above the valence band 0.74 eV (film, for Zn, acceptor, photoluminescence).", "Measured on AlN (wurtzite, P63mc): defect level above the valence band 740 meV, or 0.74 eV (film, for Zn, acceptor, photoluminescence)."], "ground_state": {"method": "r²SCAN", "program": "our DFT code", "energy_above_hull_meV_per_atom": 0, "magnetic_order": "none"}, "notes_on_the_results": {"notes": ["Aligned by the mean electrostatic potential, HSE06's valence-band top lies 0.67 eV below r²SCAN's, and its conduction-band bottom 0.02 eV above r²SCAN's, whose gap is 4.91 eV with the supercell's settings. Unless it is said below, a deep level stays put while those edges move, so its depth changes by that edge's shift.", "With r²SCAN, VASP also relaxed the states that are stable or nearly so in a larger supercell, of 156 atoms whose images lie 12.3 Å apart, and corrected them likewise. That changed their energies by 0.00 eV at 0 with the hole trapped and −0.02 eV at −1. The results include those changes, while the structures, the relaxation that follows a capture and any other state's energy are the first cell's. Counting from the valence-band top, the first cell alone gave (0/−1) at 1.31 eV.", "At the level (0/−1) the hole is localised on and around one N (one with 3 Al and 1 Zn neighbours). Its energy is taken from the orbital that it empties, in the distorted cell with that orbital filled, since r²SCAN would spread it out, and moves with the valence-band top from r²SCAN to HSE06. It isn't known whether the defect can turn positive, since no starting structure put a second hole into the first one's distortion.", "At a charge of −1, it has 4 N at 2.01 Å, where Al had 4 N at 1.89 Å. At a charge of 0 the defect has the localised hole. 40% of its orbital is on one N, with 20% on one Zn and 7% on another N nearby. The first N's 3 bonds to Al, of 1.85 Å, lengthen by 0.05 Å, and its bond to Zn, of 2.01 Å, lengthens by 0.07 Å.", "At a charge of 0 the defect can capture an electron from the conduction-band bottom, which frees 4.30 eV. The atoms then move, by 1.0 amu^½ Å in mass-weighted distance, and give 0.53 eV to phonons, so the emission peaks at 3.77 eV. Of that relaxation, 0.23 eV is the correction for the cell's size, mostly for the ions' polarisation beyond it. The motion and its forces are only those within the cell. By the forces that set off that motion, the phonons' mean energy is 79 meV, and so the Huang–Rhys factor is 6.7. That makes the band 0.48 eV wide at half its height in the cold, and 0.51 eV at 300 K. The two states' parabolas cross 6.7 eV up, which is the classical barrier to capture without light. Any error in HSE06's gap passes into these energies. Stiff modes rule the phonons' mean energy, so the Huang–Rhys factor is a lower bound. In our tests in GaN, this method's emission peaks were 0.15 to 0.9 eV too low.", "N₂ is taken as no richer than at 1000 K and 1 bar, and all else is at 0 K. With the Fermi level less than 1.67 eV below the conduction-band bottom its energy is below zero, so it would form until it had pushed the Fermi level back.", "The functionals r²SCAN, HSE06 and DD-RSH-CAM agree that this defect can turn negative (an acceptor level), but not on whether it can also turn positive (a donor level): in r²SCAN it is stable at a charge of 0 and −1; in HSE06 and DD-RSH-CAM at +1, 0 and −1. A level counts here however deep it is, and needn't dope the crystal. Further charges may be stable in each. Of the levels that can be compared, (0/−1) differs most: r²SCAN, HSE06 and DD-RSH-CAM put it 23%, 17% and 24% of the way up their gaps, and differ by 7% of the gap. These results aren't independent: each hybrid starts from r²SCAN's structures and spins and tries no other charge, and r²SCAN takes HSE06's band edges.", "Across a series of dopants on Al's site in this crystal, r²SCAN, HSE06 and DD-RSH-CAM mostly agree on the trend of the levels that all three give as values. Among 11 dopants, 52 pairs of those levels have the same charges and lie at least 5% of the gap apart in some functional, and all three put 49 of these pairs in the same order. That leaves out any level that one of them doesn't settle, on which they may agree less. On whether a dopant can turn positive, negative, both or neither anywhere in the gap, they agree for 10 of the 13 whose stable charges all three give.", "The remaining notes are on the crystal's structure and ground state.", "Only estimates put some other structures of this formula higher, so one may still be lower. They rest partly on a stored DFT result in our DFT code's r²SCAN, and partly on structures that a learned potential relaxed, and DFT didn't."]}, "run_times": {"this_property": ["Our DFT code, r²SCAN single point (4 atoms, 320 k-points): 4 s on 4 vCPUs (AMD EPYC).", "Our DFT code, HSE06 single point (4 atoms, 144 k-points): 3 s on 16 vCPUs (AMD EPYC).", "Our DFT code, r²SCAN single point with band energies (4 atoms, 600 k-points, bands at 4 k-points): 4 s on 4 vCPUs (AMD EPYC).", "Our DFT code, r²SCAN DFPT Γ-point phonons, permittivity and Born charges with their ground state (4 atoms, 320 k-points, further k-points of its own for the field's response): 8 s on 4 vCPUs (Intel Xeon).", "pydefect, finite-size charge corrections, 20 runs: 2 to 3 s each on 4 vCPUs, summing to 46 s.", "Its runs, timed or not, include those on the perfect crystal, and any on an element, but not those behind its hull of competing phases."]}}